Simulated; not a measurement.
{"formula": "InAlSb2", "space_group": "P-4m2", "property": "surface energy and band edges", "of": {"face": "(1 0 0)", "terminations": ["InSb, with AlSb at 2.24 Å beneath it as cut", "AlSb, with InSb at 2.24 Å beneath it as cut"]}, "method": {"name": "r²SCAN+rVV10 on a slab, with HSE06 for the band edges that are marked so", "program": "dft", "known_error": "In our tests on ten faces, ionisation energies were on average 0.4 eV off in HSE06 and 0.8 in r²SCAN, and up to 1.1 and 1.7 too low (MgO), and seven faces' affinities 0.3 and 0.4 eV off on average, and up to 0.9 and 1.2; the surface energy is untested."}, "notes": ["The band edges are the crystal's own, and leave out the face's states in the gap, which either side may hold.", "The cut breaks 3.5 Al–Sb (2.68 Å) and 3.5 In–Sb (2.81 Å) bonds per nm², for the two new faces together.", "The slab's two sides differ, so its energy and stress are their means, and any pair of numbers is in the order of the terminations.", "The slab is bare and stoichiometric. A learned potential (PET-OMat) chose its cut and starting positions, from which r²SCAN+rVV10 relaxed it, with its middle held. A reconstruction may have been missed.", "The remaining notes are on the crystal's structure and ground state.", "Without spin–orbit coupling, a narrow gap in r²SCAN+rVV10 of a compound of Sb, Te, Hg or Tl can be too wide as well as too narrow.", "With spin–orbit coupling a gap in r²SCAN+rVV10 is usually too narrow, so it needn't be nearer the real one than the gap without."], "structure": {"cell": {"a": 4.476, "c": 6.34}, "sites": [["In", "1a", 0, 0, 0], ["Al", "1c", 0.5, 0.5, 0.5], ["Sb", "2g", 0, 0.5, 0.2669]], "relaxed_in": "r²SCAN+rVV10", "starting_structure": "a calculated one from the Materials Project", "slab": {"atoms": 24, "thickness_A": 26.9, "surface_cell": {"a": 4.48, "b": 6.34, "gamma": 90.0}}}, "values": {"mean_surface_energy_J_per_m2": 0.65, "ionisation_energy_eV": [4.81, 4.9], "electron_affinity_eV": [3.81, 3.9], "ionisation_energy_hse06_eV": [4.93, 5.03], "electron_affinity_hse06_eV": [3.67, 3.77], "empty_surface_states_below_conduction_bottom_eV": 0.26, "mean_tensile_surface_stress_averaged_over_directions_N_per_m": 0.5, "outer_atoms_move_out_from_slab_middle_A": [{"In": -0.55, "Sb": 0.22}, {"Al": -0.53, "Sb": 0.34}]}, "ground_state": {"method": "r²SCAN+rVV10", "program": "dft", "energy_above_hull_meV_per_atom": 8, "magnetic_order": "none"}, "notes_on_the_results": {"notes": ["The values leave out spin–orbit coupling, which takes the crystal's gap from 1.00 to 0.78 eV, and can move both band edges.", "The remaining notes are on the crystal's structure and ground state.", "The crystal lies 8 meV per atom above another structure of this formula, one from Alexandria in space group I-42d."]}, "run_times": {"this_property": ["The learned potential PET-OMat, first guess at the structure, which DFT may not use (4 atoms): 8 s on 4 vCPUs (Intel Xeon).", "The learned potential PET-OMat, screening and relaxations of candidate slabs, 4 runs (at most 128 atoms): from 37 s (1 face) to 4.8 min (12 faces) on 16 vCPUs (AMD EPYC), summing to 7.2 min.", "r²SCAN+rVV10 single point, 8 runs: from 10 s (24 atoms, 25 k-points, cell with vacuum) to 94 s (48 atoms, 49 k-points, cell with vacuum) on 16 vCPUs (AMD EPYC), summing to 4.1 min.", "r²SCAN+rVV10 single point, 10 runs: from 6 s (4 atoms, 120 k-points) to 54 s (28 atoms, 20 k-points, cell with vacuum) on 4 vCPUs, summing to 3.4 min.", "r²SCAN+rVV10 relaxation in a fixed cell, 4 runs (cell with vacuum): from 11 s (16 atoms, 12 k-points, 4 steps) to 56 s (40 atoms, 12 k-points, 6 steps) on 16 vCPUs, summing to 1.9 min.", "r²SCAN+rVV10 relaxation in a fixed cell, 2 runs (cell with vacuum, 5 steps): 34 s (16 atoms, 9 k-points) and 91 s (28 atoms, 6 k-points) on 4 vCPUs (Intel Xeon 6975P-C).", "r²SCAN+rVV10 single point with band energies, 3 runs (cell with vacuum): from 18 s (24 atoms, 25 k-points, bands at 10 k-points) to 86 s (24 atoms, 35 k-points, bands at 26 k-points) on 16 vCPUs, summing to 2.8 min.", "r²SCAN+rVV10 single point with band energies, 2 runs (4 atoms, bands at 1 k-point): 5 s (108 k-points) and 6 s (64 k-points) on 4 vCPUs (AMD EPYC).", "HSE06 single point with band energies (4 atoms, 108 k-points, bands at 2 k-points): 19 s on 16 vCPUs (Intel Xeon).", "HSE06 single point, 3 runs (cell with vacuum): from 2.3 min (16 atoms, 9 k-points) to 14 min (28 atoms, 6 k-points) on 16 vCPUs (AMD EPYC), summing to 19 min.", "Together these used 9.8 vCPU-hours.", "These runs were for 4 cuts of its faces together."]}}